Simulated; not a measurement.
{"formula": "Rh2TiAl", "space_group": "I4/mmm", "property": "relaxed structure and formation energy", "method": {"name": "r²SCAN", "program": "dft", "known_error": "On alloys and other crystals with few anions or none in our tests, it missed measured formation enthalpies by 0.05 eV per atom and volumes by 1.5% on average. Its competing phases and elements may have used one too. Put on one zero, their energies agreed within 0.13 meV per atom in nine of ten, but about one magnetic run in fifty ended in another state."}, "notes": ["A learned potential took the relaxation's first steps, and DFT finished it. No distortion of lower symmetry was looked for, except any that an order of spins or orbitals brings, so the crystal may be unstable against one.", "The hull is built from a list of measured and predicted phases of these elements, in the same method. Most of those were relaxed by a learned potential and then loosely by DFT, which in a few left the potential's cell as it was.", "In our tests the cohesive energies of 22 transition metals missed by 0.4 eV per atom on average, and a compound carries its elements' errors in proportion.", "The states at the Fermi level are averaged over about 0.1 eV.", "The formation energy is relative to fcc Rh, ω-Ti (lower in r²SCAN than its usual form) and fcc Al."], "values": {"formation_energy_eV_per_atom": -1.077, "energy_above_hull_meV_per_atom": 0, "cohesive_energy_eV_per_atom": 5.87, "band_gap_eV": 0.0, "states_at_fermi_level_per_eV_per_atom": 0.31, "unenhanced_sommerfeld_coefficient_mJ_per_K2_per_mol_of_atoms": 0.74, "density_g_per_cm3": 8.31, "volume_Å3_per_atom": 14.02, "magnetic_order": "none", "dimensions_of_bonding": 3, "is_polar": false, "nearest_neighbours_Å": {"Rh–Al": 2.64, "Rh–Ti": 2.64}, "neighbours": {"Rh": "4 Ti at 2.64 Å, 4 Al at 2.64 Å and 4 Rh at 2.92 Å", "Ti": "8 Rh at 2.64 Å and 4 Al at 2.92 Å", "Al": "8 Rh at 2.64 Å and 4 Ti at 2.92 Å"}, "lowest_mixture_of_other_formulas": [{"formula": "TiRh4Al3", "space_group": "P4/mmm", "share_of_atoms": 0.571, "formation_energy_eV_per_atom": -1.111, "structure_is_from": "Alexandria"}, {"formula": "Ti5Rh6Al", "space_group": "Immm", "share_of_atoms": 0.429, "formation_energy_eV_per_atom": -0.888, "structure_is_from": "Alexandria"}], "energy_above_that_mixture_meV_per_atom": -62}, "structure": {"cell": {"a": 4.134, "c": 6.566}, "sites": [["Rh", "4d", 0, 0.5, 0.25], ["Ti", "2a", 0, 0, 0], ["Al", "2b", 0, 0, 0.5]], "relaxed_in": "r²SCAN", "before_relaxation": {"source": "a calculated one from the Open Quantum Materials Database", "space_group": "I4/mmm", "cell": {"a": 4.16, "c": 6.596}, "sites": [["Rh", "4d", 0, 0.5, 0.25], ["Ti", "2a", 0, 0, 0], ["Al", "2b", 0, 0, 0.5]]}}, "notes_on_the_results": {"notes": ["Another structure of this formula, one from the Materials Project in space group Fm-3m, lies 18 meV per atom above the crystal.", "The relaxed crystal is itself among the listed phases, one from OQMD.", "No lower state came from starting with parallel spins."]}, "run_times": {"relaxation_and_ground_state": ["The learned potential PET-MAD, first guess at the structure, which DFT may not use (4 atoms): 13 s on 4 vCPUs (AMD EPYC).", "r²SCAN single point, 4 runs (4 atoms): from 6 s (600 k-points, light settings) to 8 s (600 k-points, spin-polarised, light settings) on 4 vCPUs (AMD EPYC), summing to 30 s.", "r²SCAN relaxation (4 atoms, 9×9×9 k-mesh, 7 steps): 10 s on 4 vCPUs (AMD EPYC).", "r²SCAN relaxation (4 atoms, 16×16×16 k-mesh, 5 steps): 8 s on 16 vCPUs (AMD EPYC).", "r²SCAN single point with band energies (4 atoms, 800 k-points, bands at 349 k-points): 11 s on 4 vCPUs (AMD EPYC).", "Together these used 6.4 vCPU-minutes."]}}